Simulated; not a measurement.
{"formula": "CrAs", "space_group": "Pnma", "property": "relaxed structure and ground state", "method": {"name": "vdW-DF-cx", "program": "VASP 6.6.1", "in_general": "The crystal is relaxed with density functional theory in VASP, a plane-wave PAW code, using vdW-DF-cx, a nonlocal van der Waals functional, with spin. DFT starts from a learned potential's guess (PET-MAD or PET-OMat) where that lies near the starting structure, and from the starting structure too where the guess goes far. A few collinear magnetic orders are tried wherever a moment survives, and the relaxation keeps the starting symmetry unless such an order lowers it. All this is at 0 K, for perfectly ordered crystals, without zero-point energy, spin–orbit coupling or a Hubbard U. VASP gives the energies, forces and stresses, and our own optimiser moves the atoms and the cell, with the stress corrected for the finite cutoff.", "caveats": ["This functional's exchange is a GGA's, which makes a magnetic insulator's gap far too narrow, or closes it. In our test rev-vdW-DF2 gave NiCl₂ 1.0 eV, where HSE06 gave 4.2."]}, "notes": ["This functional's exchange is a GGA's, which makes a magnetic insulator's gap far too narrow, or closes it. In our test rev-vdW-DF2 gave NiCl₂ 1.0 eV, where HSE06 gave 4.2."], "structure": {"cell": {"a": 5.481, "b": 3.57, "c": 6.039}, "sites": [["Cr", "4c", 0.0115, 0.25, 0.1957], ["As", "4c", 0.1938, 0.25, 0.5826]], "relaxed_in": "vdW-DF-cx", "starting_structure": "a measured one from the Crystallography Open Database", "before_relaxation": {"space_group": "Pnma", "cell": {"a": 5.741, "b": 3.486, "c": 6.222}, "sites": [["Cr", "4c", 0.01, 0.25, 0.19], ["As", "4c", 0.2, 0.25, 0.58]]}}, "values": {"volume_Å3_per_atom": 14.77, "density_g_per_cm3": 7.13, "formation_energy_eV_per_atom": -0.212, "band_gap_eV": 0.0, "magnetic_order": "antiferromagnetic", "net_spin_moment_μB_per_formula_unit": 0.0, "largest_atomic_spin_moment_μB": 1.94}, "measured": ["Measured at an unlisted temperature: a = 5.741 Å, b = 3.486 Å and c = 6.222 Å (Wyckoff, Crystal Structures, volume 1, 1963; COD 9008929). The relaxed volume is 5.1% smaller. In the measured cell, the relaxed fractional coordinates put every atom within 0.04 Å of its measured place."], "notes_on_the_results": {"notes": ["Relaxed CrAs: space group Pnma, 8 atoms in the primitive cell, 14.77 Å³ per atom, 7.13 g/cm³", "Neighbours: Cr has 6 As (1 at 2.42, 4 at 2.50 and 1 at 2.54 Å) and 4 Cr (2 at 2.82 and 2 at 2.96 Å) [CrAs₆ octahedron, angles 72 to 106°]. As has 6 Cr (1 at 2.42, 4 at 2.50 and 1 at 2.54 Å).", "Formation energy: −0.212 eV per atom, from antiferromagnetic bcc Cr (space group Im-3m) and grey As (space group R-3m).", "Magnetism: antiferromagnetic, with no net moment. Spins are opposed in all of the Cr–Cr pairs at 2.82 Å and in all at 2.96 Å. The spins form alternating (101) layers, 1.6 to 2.5 Å apart. The moments within atomic spheres, whose radii are about 0.4 of each atom's shortest bond and so grow with it, are Cr ±1.94 μB.", "This is the lowest state found from 15 collinear starts. On the structure relaxed from parallel spins, rougher runs with fewer k-points give the states these energies in meV per Cr, by the share of Cr–Cr pairs that are opposed: half at 2.84 Å, all at 3.19 Å and all at 5.62 Å, −31; half at 2.84 Å, all at 3.19 Å and none at 5.62 Å, −27; parallel, 0; this order (all at 2.84 Å, all at 3.19 Å and none at 5.62 Å), +0.4. With each relaxed and with the full k-points, this state lies 64 meV per Cr below parallel spins. The order that is lowest in the list ends 10.4 meV per Cr above this one. The list leaves out further states, from +19.3 up.", "This order ends lower than in the list, after a relaxation that strains the crystal by up to 2.6% and shifts atoms by up to 0.13 Å.", "Band gap (vdW-DF-cx): none, so it is a metal. The density of states at the Fermi level, averaged over about 0.1 eV, is 0.40 per eV per atom."]}, "run_times": {"this_calculation": ["VASP, vdW-DF-cx single point, 10 runs (8 atoms): from 45 s (54 k-points, spin-polarised, light settings) to 4.1 min (384 k-points, spin-polarised) on 16 vCPUs, summing to 21 min.", "VASP, vdW-DF-cx single point, 11 runs (16 atoms, spin-polarised): from 2.6 min (90 k-points, light settings) to 7.6 min (96 k-points, light settings) on 32 vCPUs, summing to 51 min.", "The learned potential PET-OMat, finite-difference Hessian to precondition DFT's relaxation, 6 runs: from 9 s (8 atoms) to 11 s (16 atoms) on 4 vCPUs (Intel Xeon), summing to 59 s.", "VASP, vdW-DF-cx relaxation, 4 runs (8 atoms, 168 k-points): from 3.0 min (3 steps) to 9.3 min (spin-polarised, 5 steps) on 16 vCPUs, summing to 27 min.", "VASP, vdW-DF-cx relaxation, 2 runs (16 atoms, spin-polarised): 12 min (84 k-points, 5 steps) and 21 min (90 k-points, 6 steps) on 32 vCPUs (AMD EPYC).", "VASP, vdW-DF-cx single point with band energies (8 atoms, 384 k-points, bands at 198 k-points, spin-polarised): 6.8 min on 16 vCPUs (AMD EPYC).", "Together these used 59 vCPU-hours."]}}